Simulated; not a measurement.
{"step": "cyclo[CCHCH(O)CHCH]* + O* → cyclo[CCCHCH(O)CH]* + OH*", "face": "Rh(100)", "about": "Part of a network of reactions for the thermal atomic layer deposition of Rh on itself. The slab was cut from the crystal at rev-vdW-DF2's lattice (a = 3.811 Å), and is 7.6 Å thick, with its lowest 60% of atoms held. In rev-vdW-DF2 its surface energy is 14% above that of the lowest face that was tried, (111). In rev-vdW-DF2's tests of this slab with Cl, CO and an adatom, a finer k-mesh than the energies' moved an energy of adsorption by up to 0.01 eV (0.6%), a wider cell (where the site was the same) by 0.007 eV (0.4%), and more held layers by 0.02 eV (1.1%), where the percentages are of those energies' mean size.", "method": "Plane-wave PAW DFT in our DFT code. rev-vdW-DF2 made the structures and vibrations, from starts that learned potentials proposed, and r²SCAN+rVV10, optB88-vdW and RPBE are single points on those structures. optB88-vdW is close kin to rev-vdW-DF2, so their agreement shows little, and RPBE has no dispersion, so it binds large fragments too weakly. A star marks what is adsorbed. Each fragment is alone in its cell on a clean face, where a film that grows is crowded and rough. Energies are electronic, with no zero-point energy unless they say so. The slab is Rh80, with its lowest 48 atoms held, in a cell of 1.16 nm² by 25 Å, with a dipole correction. Its k-mesh is 2×2 shifted for structures and 3×3 for energies, which are extrapolated from a Gaussian smearing of 0.2 eV. Each energy had a search for lower electronic states. rev-vdW-DF2's also tested for a magnet, and the other methods have spin only where it found one. Wavenumbers are with the slab held still, so by the reduced mass the stretch of a bond to one of its atoms is too low, by up to about half where that atom is much the lighter. Reactants and products are each at their lowest found, and apart, from runs that aren't among those timed here. Atoms count as bonded within 1.22 times the sum of their covalent radii plus 0.1 Å, and hollows of different stacking aren't told apart.", "search": "The learned potential PET-MAD began 18 scans and 40 guesses with the bonds half made, and refined the lowest, which it also tried at 24 other places. Another learned potential climbed from 32 copies of the lowest tops. DFT tried 2 of the lowest paths, and a lower one may exist. Moves between sites and conformers are taken to be faster than the step. One calculator jumped between all these structures, which is the likely cause of any warning on its trajectory's energy.", "known_errors": ["Against 15 barriers of small molecules on Ru, Rh, Ir and NiAl, derived from measurements (three are those of functionals that match molecular beams, one of them RPBE), the mean absolute error was 0.41 eV (46% of the mean size) in rev-vdW-DF2, 0.50 (55%) in r²SCAN+rVV10, 0.35 (39%) in optB88-vdW and 0.16 (18%) in RPBE. On average rev-vdW-DF2 put the 7 from the gas 0.56 eV (77%) too low, the 5 splittings on the surface 0.29 eV (31%) too low and the 3 recombinations 0.28 eV (22%) too high. In rev-vdW-DF2, 29 differences between them of over 0.2 eV (0.87 on average) were 58% off, and 86% had the right sign. So rev-vdW-DF2 missed our pass mark (0.2 eV and 25%, with differences under 50% off and 85% right in sign). RPBE met it. Trends between faces are barely tested. No measured case had a halogen, a precursor or a large ligand, or was on Mo or a silicide.", "A random 162 steps were searched again on PET-MAD alone, about three times as hard and from another seed. In rev-vdW-DF2 its top was over 0.1 eV lower (about 14% of a typical barrier) in 24, and that much higher in 11. Only 10 of the lower ones were converged saddles that lead to the products, and those were at most 0.5 eV lower.", "As a test of the program alone, VASP made r²SCAN+rVV10 single points on the same structures for 1099 steps of smaller fragments without spin. Its barriers differed from our DFT code's by a mean 0.004 eV (0.6% of their mean size), and by at most 0.03."], "outcome": "The top is a saddle that was converged on DFT's forces, with a negative curvature along its mode. DFT relaxations from its two sides gave the structures before and after it. Those could stop at 0.05 eV/Å, so either may be a shelf and no true minimum.", "top_above_the_reactants_eV": {"rev-vdW-DF2": 1.16, "r²SCAN+rVV10": 1.27, "optB88-vdW": 1.22, "RPBE": 1.21, "range": "0.11 eV, 9% of their mean size (0.11 eV without RPBE)"}, "reaction_energy_eV": {"rev-vdW-DF2": 0.09, "r²SCAN+rVV10": 0.1, "optB88-vdW": 0.1, "RPBE": 0.0, "range": "0.10 eV, of values near zero (0.01 eV without RPBE)", "signs": "too near zero to tell"}, "rates": {"about": "By transition-state theory, at kT/h over the highest in free energy of the top and the two sides, with no tunnelling, diffusion or count of equivalent paths. Where two fragments meet, a constant is per site, and is to be multiplied by both coverages. The adsorbate's atoms vibrate harmonically on a rigid slab, with imaginary modes and those under 50 cm⁻¹ raised to that, which understates the entropy of what is loosely bound.", "°C": [200, 300, 400], "forward": {"rev-vdW-DF2_zero_point_change_to_the_top_eV": -0.11, "rev-vdW-DF2_prefactor_over_the_top_at_300_°C_per_s": "3.3e+12", "log10_rate_constant_per_s": {"rev-vdW-DF2": [1.3, 3.3, 4.7], "r²SCAN+rVV10": [0.2, 2.3, 3.9], "optB88-vdW": [0.7, 2.8, 4.3], "RPBE": [0.8, 2.9, 4.3], "range": [1.1, 1.0, 0.8], "range_without_RPBE": [1.1, 1.0, 0.8]}}, "backward": {"rev-vdW-DF2_zero_point_change_to_the_top_eV": -0.14, "rev-vdW-DF2_prefactor_over_the_top_at_300_°C_per_s": "3.4e+12", "log10_rate_constant_per_s": {"rev-vdW-DF2": [2.6, 4.3, 5.6], "r²SCAN+rVV10": [1.5, 3.4, 4.8], "optB88-vdW": [2.0, 3.9, 5.2], "RPBE": [1.2, 3.2, 4.6], "range": [1.4, 1.1, 1.0], "range_without_RPBE": [1.1, 0.9, 0.8]}}}, "in_rev-vdW-DF2": {"apart": {"cyclo[CCHCH(O)CHCH]*": "O to 2 Rh; C to 1 Rh (×2); C to 2 Rh (×2)", "O*": "O to 4 Rh", "OH*": "O to 2 Rh", "cyclo[CCCHCH(O)CH]*": "O to 2 Rh; C to 1 Rh (×2); C to 2 Rh (×2)"}, "along_the_path": {"before": {"eV_against_the_top_on_the_structures_mesh": -1.05, "parting_C7–H8_Å": 1.11, "forming_H8–O11_Å": 2.99, "bonded": "O to 2 Rh (×2); C to 1 Rh (×2); C to 2 Rh (×2)"}, "top": {"eV_against_the_top_on_the_structures_mesh": 0.0, "parting_C7–H8_Å": 1.38, "forming_H8–O11_Å": 1.38, "bonded": "O to 2 Rh (×2); C to 1 Rh (×2); C to 2 Rh (×2)"}, "after": {"eV_against_the_top_on_the_structures_mesh": -1.03, "parting_C7–H8_Å": 2.66, "forming_H8–O11_Å": 0.98, "bonded": "O to 2 Rh (×2); C to 1 Rh (×2); C to 2 Rh (×2)"}}, "at_the_top": {"bonds_to_the_slab_Å": {"O1–Rh(s)": [2.11, 2.16], "C4–Rh(s)": [2.08], "C6–Rh(s)": [2.04, 2.2], "C7–Rh(s)": [2.1, 2.22], "C9–Rh(s)": [2.11], "O11–Rh(s)": [1.97, 2.0]}, "own_bonds_Å": {"O1–C2": 1.47, "C2–C4": 1.54, "C4–C6": 1.46, "C6–C7": 1.48, "C7–H8": 1.38, "C2–C9": 1.52, "C7–C9": 1.45}, "bader_charge_e": -1.44, "bader_charges_e": {"O1": -0.89, "C2": 0.44, "C4": -0.1, "C6": -0.18, "C7": -0.35, "C9": -0.08, "O11": -0.83}, "work_function_eV": {"clean": 5.37, "with_it": 5.03}, "d_band_centre_of_the_bonded_atoms_when_clean_eV": -1.69, "largest_move_of_a_slab_atom_Å": 0.19, "wavenumbers_cm-1": "1579i 163 199 220 315 346 366 371 395 411 490 494 547 598 733 755 790 822 847 876 932 956 1054 1076 1137 1165 1229 1250 1275 1298 2912 3063 3090", "structure_Å": "O1 0.00 0.00 1.67; C2 1.29 -0.06 2.39; H3 1.00 -0.01 3.46; C4 2.30 1.04 2.02; H5 2.29 2.00 2.55; C6 3.51 0.43 1.48; C7 3.39 -1.04 1.57; H8 3.88 -2.33 1.59; C9 2.05 -1.33 2.05; H10 1.77 -2.27 2.52; O11 3.64 -3.69 1.45; Rh(s) -0.49 -1.41 0.11; Rh(s) -0.44 1.33 0.10; Rh(s) 2.19 1.33 -0.03; Rh(s) 4.86 1.24 0.17; Rh(s) 4.98 -1.41 0.07; Rh(s) 2.11 -1.41 -0.06; Rh(s) 5.00 -4.13 0.09; Rh(s) 2.23 -4.08 0.10"}}, "run_times": ["a search for a fragment's poses with the learned potential PET-MAD (90 atoms): 600 s on 16 vCPUs (AMD EPYC).", "a search for a step's saddles with the learned potential PET-MAD (91 atoms): 619 s on 16 vCPUs (Intel Xeon).", "rev-vdW-DF2 search for a saddle and its ends in our DFT code, with the learned potential PET-MAD choosing the steps (91 atoms): 733 s on 16 vCPUs (Intel Xeon).", "rev-vdW-DF2 relaxation of a slab in our DFT code (80 atoms): 67 s on 16 vCPUs (Intel Xeon).", "rev-vdW-DF2 single point on a slab in our DFT code, with a search for lower electronic states, 3 runs (80 to 91 atoms): 36 to 683 s each on 16 vCPUs (AMD EPYC).", "r²SCAN+rVV10 single point on a slab in our DFT code, with a search for lower electronic states, 2 runs (80 to 91 atoms): 157 to 212 s each on 16 vCPUs (AMD EPYC).", "optB88-vdW single point on a slab in our DFT code, with a search for lower electronic states, 2 runs (80 to 91 atoms): 73 to 129 s each on 16 vCPUs (AMD EPYC, Intel Xeon).", "RPBE single point on a slab in our DFT code, with a search for lower electronic states, 2 runs (80 to 91 atoms): 99 to 153 s each on 16 vCPUs (Intel Xeon).", "searches for saddles and their ends with a learned potential, and not DFT (91 atoms): 20 s on one shared H100.", "rev-vdW-DF2 force constants of an adsorbate by finite differences in our DFT code, 2 runs (91 atoms): 836 to 1,161 s each on 16 vCPUs (AMD EPYC, Intel Xeon)."]}